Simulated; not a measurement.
{"formula": "MgAu3", "space_group": "P6_3/mmc", "property": "relaxed structure and formation energy", "method": {"name": "r²SCAN", "program": "dft", "known_error": "On alloys and other crystals with few anions or none in our tests, it missed measured formation enthalpies by 0.05 eV per atom and volumes by 1.5% on average. Its competing phases and elements may have used any of our builds. Put on one zero, their energies agreed within 0.13 meV per atom in nine of ten, but about one magnetic run in fifty ended in another state."}, "notes": ["A learned potential took the relaxation's first steps, and DFT finished it. No distortion of lower symmetry was looked for, except any that an order of spins or orbitals brings, so the crystal may be unstable against one.", "The values with spin–orbit coupling rest on a further run, with no atom moved. All the others leave it out.", "The hull is built from a list of measured and predicted phases of these elements, in the same method. Most of those were relaxed by a learned potential and then loosely by DFT, which in a few left the potential's cell as it was.", "In our tests the cohesive energies of 22 transition metals missed by 0.4 eV per atom on average, and a compound carries its elements' errors in proportion.", "The states at the Fermi level are averaged over about 0.1 eV.", "The formation energy is relative to hcp Mg and fcc Au.", "The relaxed crystal is itself among the listed phases, one from the Materials Project."], "structure": {"cell": {"a": 5.795, "c": 4.759}, "sites": [["Mg", "2c", "1/3", "2/3", 0.25], ["Au", "6h", 0.8318, 0.6636, 0.25]], "relaxed_in": "r²SCAN", "before_relaxation": {"source": "a calculated one from the Materials Project", "space_group": "P6_3/mmc", "cell": {"a": 5.789, "c": 4.776}, "sites": [["Mg", "2c", "1/3", "2/3", 0.25], ["Au", "6h", 0.8321, 0.6642, 0.25]]}}, "values": {"formation_energy_eV_per_atom": -0.403, "energy_above_hull_meV_per_atom": 6, "cohesive_energy_eV_per_atom": 3.4, "band_gap_eV": 0.0, "states_at_fermi_level_per_eV_per_atom": 0.26, "unenhanced_sommerfeld_coefficient_mJ_per_K2_per_mol_of_atoms": 0.62, "density_g_per_cm3": 14.76, "volume_Å3_per_atom": 17.3, "magnetic_order": "none", "formation_energy_with_spin_orbit_eV_per_atom": -0.413, "band_gap_with_spin_orbit_eV": 0.0, "states_at_fermi_level_with_spin_orbit_per_eV_per_atom": 0.26, "dimensions_of_bonding": 3, "is_polar": false, "nearest_neighbours_Å": {"Au–Au": 2.87, "Mg–Au": 2.9}, "neighbours": {"Mg": "12 Au at 2.90 Å [anticuboctahedron]", "Au": "8 Au (2 at 2.87 and 6 at 2.92 Å) and 4 Mg at 2.90 Å [anticuboctahedron]"}, "lowest_mixture_of_other_formulas": [{"formula": "Mg13Au41", "space_group": "P6_3/mcm", "share_of_atoms": 0.711, "formation_energy_eV_per_atom": -0.395}, {"formula": "Mg3Au8", "space_group": "C2/m", "share_of_atoms": 0.289, "formation_energy_eV_per_atom": -0.424, "structure_is_from": "Alexandria"}], "energy_above_that_mixture_meV_per_atom": 0}, "measured": ["Measured on MgAu3 (Cmcm): volume 16.92 Å³/atom (diffraction)."], "notes_on_the_results": {"notes": ["The crystal lies 6 meV per atom above another structure of this formula, one from the Materials Project in space group Cmcm. That structure has a formation energy of −0.409 eV per atom and 17.3 Å³ per atom, and is listed with 80 atoms in its primitive cell. On its own mesh of k-points, that structure's gap is zero in r²SCAN.", "No lower state came from starting with parallel spins."]}, "run_times": {"relaxation_and_ground_state": ["r²SCAN single point, 5 runs (8 atoms): from 6 s (288 k-points, spin-polarised, light settings) to 15 s (810 k-points) on 4 vCPUs, summing to 43 s.", "r²SCAN relaxation, 2 runs (8 atoms): 5 s (392 k-points, 4 steps) and 24 s (810 k-points, 6 steps) on 4 vCPUs.", "r²SCAN single point with band energies (8 atoms, 392 k-points, bands at 152 k-points): 17 s on 4 vCPUs (Intel Xeon Platinum 8488C).", "r²SCAN single point with density of states (8 atoms, 150 k-points, 1,200-point k-mesh for the density of states): 10 s on 4 vCPUs (Intel Xeon 6975P-C).", "r²SCAN+SOC single point with density of states (8 atoms, 150 k-points, 1,200-point k-mesh for the density of states): 28 s on 4 vCPUs (Intel Xeon Platinum 8488C).", "Together these used 8.5 vCPU-minutes."]}}